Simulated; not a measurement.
{"formula": "Mn2NbGa", "space_group": "Fm-3m", "property": "magnetocrystalline anisotropy and orbital moments", "method": {"name": "r²SCAN with spin–orbit coupling, by second variation with a local stand-in for r²SCAN's exchange–correlation kernel in the spins' response", "program": "dft", "known_error": "We haven't tested its orbital moments against measurements."}, "notes": ["Orbital moments are means over a site's atoms, within atomic spheres, in second variation, and positive where parallel to the atom's spin.", "The finest k-mesh has 729 points, with 46 empty bands and a smearing of 0.1 eV.", "The remaining notes are on the crystal's structure and ground state.", "r²SCAN can give a metal moments that are too large, or that the real one lacks, and can choose the wrong order.", "r²SCAN's large moments on Mn made several metals' volumes over 5% too large in our tests."], "structure": {"cell": {"a": 6.211}, "sites": [["Mn", "8c", 0.25, 0.25, 0.25], ["Nb", "4a", 0, 0, 0], ["Ga", "4b", 0.5, 0.5, 0.5]], "relaxed_in": "r²SCAN", "starting_structure": "a calculated one from the Materials Project"}, "values": {"anisotropy_constant_MJ_per_m3": null, "spin_magnetisation_T": 1.09, "orbital_moments_μB": {"spins along a": {"Mn": 0.002, "Nb": -0.021}}}, "ground_state": {"method": "r²SCAN", "program": "dft", "energy_above_hull_meV_per_atom": 51, "magnetic_order": "ferrimagnetic"}, "notes_on_the_results": {"notes": ["Spin–orbit coupling is added to the collinear state by second variation. In r²SCAN the spin moments within atomic spheres are Mn 3.43, Nb −0.97, Ga −0.06 μB.", "The crystal and its order are cubic, so to second order in the coupling no direction is favoured. The fourth-order constant that is left isn't calculated. In a metal it is usually some hundredths of a MJ/m³, but can be much more where an atom has a large orbital moment."]}, "run_times": {"this_property": ["r²SCAN single point with force-theorem magnetic anisotropy (4 atoms, 9×9×9 k-mesh, spin-polarised): 21 s on 4 vCPUs (AMD EPYC)."]}}